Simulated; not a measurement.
{"formula": "Ca2YCu2", "space_group": "P4/mbm", "property": "electric field gradients and quadrupole couplings", "method": {"name": "r²SCAN", "program": "dft", "known_error": "In our tests on 74 crystals, 83 quadrupole couplings of various elements lay typically 10% from the measured ones, and within 25% four times in five, though small ones can be far off."}, "notes": ["The gradients are for atoms at rest. Vzz is the tensor's principal value of largest size. A coupling is the size of eQVzz/h, for the isotope's tabulated quadrupole moment Q (Stone, IAEA, INDC(NDS)-0833, 2021)."], "caution": "Some of these results are doubtful; see the notes after them.", "structure": {"cell": {"a": 7.459, "c": 4.5}, "sites": [["Ca", "4g", 0.1702, 0.6702, 0], ["Y", "2b", 0, 0, 0.5], ["Cu", "4h", 0.3841, 0.8841, 0.5]], "relaxed_in": "r²SCAN", "starting_structure": "a calculated one from the Alexandria database"}, "values": {"sites": {"Ca": {"Vzz_1e21_V_per_m2": -1.49, "asymmetry": 0.82, "isotope": "43Ca", "quadrupole_coupling_size_MHz": 1.47, "highest_NQR_line_MHz": 0.292}, "Y": {"Vzz_1e21_V_per_m2": 2.74, "asymmetry": 0.0}, "Cu": {"Vzz_1e21_V_per_m2": -2.3, "asymmetry": 0.17, "Vzz_axis": "at right angles to c (towards a neighbouring Cu)", "isotope": "63Cu", "quadrupole_coupling_size_MHz": 12.2, "highest_NQR_line_MHz": 6.15}}}, "ground_state": {"method": "r²SCAN", "program": "dft", "energy_above_hull_meV_per_atom": 92, "magnetic_order": "none"}, "notes_on_the_results": {"notes": ["By Löwdin's projections, Cu's d orbitals hold 9.76 electrons, and dxy + dx²−y² − (dxz + dyz)/2 − dz² is −0.01, with z along the axis of Vzz. These counts move charge from anions to cations, so they compare only between sites with like neighbours, and to about 0.03 electron. A positive imbalance makes Vzz more positive, but uneven p orbitals, which aren't counted, often outweigh it.", "At Ca and Y, a coarser mesh of k-points may change the gradient by up to a quarter, or by 0.04 × 10²¹ V/m² where it is small.", "Where the asymmetry is near 1, Vzz's sign and axis say little."]}, "run_times": {"this_property": ["r²SCAN single point with electric field gradients (10 atoms, 1,536 k-points): 15 s on 16 vCPUs (AMD EPYC).", "r²SCAN single point with electric field gradients (10 atoms, 720 k-points): 33 s on 4 vCPUs (AMD EPYC).", "r²SCAN single point (10 atoms, 350 k-points): 37 s on 4 vCPUs (Intel Xeon).", "Together these used 8.7 vCPU-minutes."]}}